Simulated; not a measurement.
{"formula": "BaPd2InGa", "space_group": "P4/nmm", "property": "electric field gradients and quadrupole couplings", "method": {"name": "r²SCAN", "program": "our DFT code", "known_error": "In our tests on 74 crystals, 83 quadrupole couplings of various elements lay typically 10% from the measured ones, and within 25% four times in five, though small ones can be far off."}, "notes": ["The gradients are for atoms at rest. Vzz is the tensor's principal value of largest size. A coupling is the size of eQVzz/h, for the isotope's tabulated quadrupole moment Q (Stone, IAEA, INDC(NDS)-0833, 2021). A site's number counts its element's sites in the structure's order.", "Spin–orbit coupling is left out, which can move the gradients at and beside In. In our tests it moved some heavy elements' by next to nothing, and Bi's in Bi₂Se₃ by over half."], "caution": "Some of these results are doubtful; see the notes after them.", "values": {"sites": {"Ba": {"Vzz_1e21_V_per_m2": -4.5, "asymmetry": 0.0, "isotope": "137Ba", "quadrupole_coupling_size_MHz": 25.7, "highest_NQR_line_MHz": 12.9}, "Pd1": {"Vzz_1e21_V_per_m2": 8.53, "asymmetry": 0.0, "isotope": "105Pd", "quadrupole_coupling_size_MHz": 136, "highest_NQR_line_MHz": 40.8}, "Pd2": {"Vzz_1e21_V_per_m2": -2.42, "asymmetry": 0.0, "isotope": "105Pd", "quadrupole_coupling_size_MHz": 38.6, "highest_NQR_line_MHz": 11.6}, "In": {"Vzz_1e21_V_per_m2": -3.31, "asymmetry": 0.0, "isotope": "115In", "quadrupole_coupling_size_MHz": 61.9, "highest_NQR_line_MHz": 10.3}, "Ga": {"Vzz_1e21_V_per_m2": 6.39, "asymmetry": 0.0, "Vzz_axis": "along c", "isotope": "69Ga", "quadrupole_coupling_size_MHz": 26.4, "highest_NQR_line_MHz": 13.2}}}, "structure": {"origin_choice": 2, "cell": {"a": 4.779, "c": 10.13}, "sites": [["Ba", "2c", 0.25, 0.25, 0.2477], ["Pd", "2a", 0.75, 0.25, 0], ["Pd", "2c", 0.25, 0.25, 0.5974], ["In", "2c", 0.25, 0.25, 0.8724], ["Ga", "2b", 0.75, 0.25, 0.5]], "relaxed_in": "r²SCAN", "starting_structure": "a calculated one from the Open Quantum Materials Database"}, "ground_state": {"method": "r²SCAN", "program": "our DFT code", "energy_above_hull_meV_per_atom": 75, "magnetic_order": "none"}, "notes_on_the_results": {"notes": ["By Löwdin's projections, Ga's p orbital along the axis of Vzz holds 0.58 electrons, and the two across it 0.70 each on average. These counts move charge from anions to cations, so they compare only between sites with like neighbours, and to about 0.03 electron. In our tests an imbalance of under 0.2 electron followed the gradient poorly.", "The gradient at Pd1 and Pd2 is what is left of large parts that cancel. In our repeats of gradients over 0.3 × 10²¹ V/m² that passed our other checks, our DFT code's and VASP's sizes differed by over a quarter at 3 of 36 sites of Pd and 12 of 55 of Pt.", "At Ba, Pd1, Pd2 and In, a coarser mesh of k-points may change the gradient by up to a quarter, or by 0.04 × 10²¹ V/m² where it is small."]}, "run_times": {"this_property": ["Our DFT code, r²SCAN single point with electric field gradients (10 atoms, 1,690 k-points): 21 s on 16 vCPUs (Intel Xeon).", "Our DFT code, r²SCAN single point with electric field gradients (10 atoms, 784 k-points): 90 s on 4 vCPUs (Intel Xeon).", "Our DFT code, r²SCAN single point (10 atoms, 384 k-points): 53 s on 4 vCPUs (Intel Xeon).", "Together these used 15 vCPU-minutes."]}}